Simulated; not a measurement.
{"material": "amorphous La₀.₈Ta₀.₂O₁.₇ on Si", "family": "amorphous insulators on silicon, germanium and other cubic channels", "design": {"channel": "Si", "host": "La", "guest": "Ta", "share": 0.2, "nitrogen": 0}, "what": "band alignment of amorphous La₀.₈Ta₀.₂O₁.₇ and Si(001), as the mean of 10 stacks", "method": "A stack is periodic, with two abrupt interfaces on Si(001), and has no native oxide, interlayer, hydrogen or fixed charge. The insulator has just enough extra anions to take the electrons of the faces' cut bonds. The insulator was melted and quenched between the faces by the learned potential PET-MAD, with every mass set to 25 u, under restraints that keep the channel whole, its back bonds free of anions, the anions apart and the film unpolarised. Then r²SCAN relaxed it for up to about eight steps at one k-point, with the channel's inner planes held, and lined up the two sides by the potentials at their atoms. The insulator's edges are medians over 6 cells of the glass alone, which PET-MAD quenched and r²SCAN relaxed. They are from PBE0 with 1/ε∞ of exact exchange, in one snapshot of PET-MAD's zero-point and 300 K vibrations. The channel's edges are HSE06's at r²SCAN's lattice, with the valence edge raised as spin–orbit coupling raises r²SCAN's. The code is our DFT code, but for the channel's lattice and spin–orbit shift and the glass's ε∞, which are VASP's. The optical permittivity is from r²SCAN in VASP.", "check_against_measurements": {"summary": "This method failed its check, against internal photoemission from one group on 12 channels and photoemission from seven groups on silicon. Between channels, a change in the insulator's conduction edge over the channel's valence edge was 0.68 eV off (root mean square), where 0.5 was allowed and predicting no change gives 0.70. A change of insulator was 0.69 eV off for electrons, against 0.64, and 0.87 for holes, against 0.92. Without silica, both were about twice as far off as predicting no change. Against internal photoemission, the conduction edges of insulators other than silica lay 0.5 eV too low on silicon, on average, and 0.5 eV too high on germanium. Barriers for holes were 0.7 eV too high on average, and Al₂O₃'s and HfO₂'s on silicon 0.9 to 2.3 eV too high. Nine of the alloy channels weren't compared, SiGe among them. The channel's gap, which the barrier for electrons subtracts, is unchecked, as are the density, the permittivity and the bonds.", "properties": {}}, "caveats": ["The potential feels no long-range field, and it sets where the ions near the interface end up, and so the interface's dipole. Melting eight pairs again in r²SCAN moved their mean barriers by up to 0.7 eV, and the standard errors leave that out.", "A stack has a gap if r²SCAN gives it over 0.3 eV at its one k-point. The others are averaged in, and the mean is unsound if they are the majority.", "By our own rule, a cell is partly crystallised if its cations' strongest Bragg peak is over half a perfect crystal's. Glassy ones have 0.15 to 0.4 of it, and some lie between.", "The hybrid's gaps of these glasses can miss those of real films by about 2 eV either way. Silica's is 9.9 eV against a measured 8.9 (Afanas'ev and Stesmans, 2000)."], "against_photoemission": "This very pair wasn't compared. In the check's AlLaO₃ on Si, the insulator's conduction edge over the channel's valence edge is within 0.1 eV of one group's measured value, and the barrier for holes is 0.36 eV above what follows from that group's gap of the insulator. In the check's LaLuO₃ on Si, the insulator's conduction edge over the channel's valence edge is 0.12 eV below one group's measured value, and the barrier for holes is 0.21 eV above what follows from that group's gap of the insulator. In the check's LaScO₃ on Si, the insulator's conduction edge over the channel's valence edge is 0.18 eV below one group's measured value, and the barrier for holes is within 0.1 eV of what follows from that group's gap of the insulator. This design may miss by another amount.", "percent_of_stacks_with_a_gap": 90.0, "channel_gap_ev": 1.117, "values": {"electron_barrier_ev": 2.065, "hole_barrier_ev": 2.306, "insulator_gap_ev": 5.488, "density_g_cm3": 6.634, "optical_permittivity": 4.224}, "standard_errors_of_sampling": {"electron_barrier_ev": 0.172, "hole_barrier_ev": 0.14, "insulator_gap_ev": 0.103, "density_g_cm3": 0.084, "optical_permittivity": 0.063}, "standard_deviation_between_stacks_ev": 0.435, "with_the_glass_edges_from": {"r2scan": {"electron_barrier_ev": 1.533, "hole_barrier_ev": 1.488}, "hse06": {"electron_barrier_ev": 1.919, "hole_barrier_ev": 2.152}, "dielectric_dependent_pbe0_at_rest": {"electron_barrier_ev": 2.225, "hole_barrier_ev": 2.457}}, "partly_crystallised_but_counted_with_the_rest": {"stacks": "0 of 10", "cells_of_the_glass": "2 of 6"}, "definitions": "The barrier for holes is the channel's valence edge less the insulator's, and that for electrons is the insulator's conduction edge less the channel's. By our own rule, the glass's valence edge passes over one filled level for every 20 anions, which in oxides usually puts it 0.2 to 0.7 eV under the highest, and with nitrogen can put it further. Its conduction edge passes over up to as many empty levels that are spread over fewer than ten atoms.", "run_times": ["r²SCAN and HSE06 on the channel's crystal in our DFT code (8 atoms): 26 s on 16 vCPUs (Intel Xeon).", "melt, quench and vibrations of the glass with PET-MAD, 6 runs (92 atoms): 777 to 932 s each on 4 vCPUs (Intel Xeon).", "r²SCAN relaxation of the glass in our DFT code, 6 runs (92 atoms): 192 to 1,017 s each on 16 vCPUs (AMD EPYC, Intel Xeon).", "levels of the glass in our DFT code, once with HSE06 and twice with dielectric-dependent PBE0, 6 runs (92 atoms): 218 to 322 s each on 16 vCPUs (AMD EPYC).", "melt and quench of the insulator on the channel with PET-MAD, 10 runs (212 atoms): 1,022 to 1,381 s each on 16 vCPUs (AMD EPYC).", "r²SCAN relaxation of the stack in our DFT code, 10 runs (212 atoms): 130 to 277 s each on 16 vCPUs (AMD EPYC, Intel Xeon)."]}